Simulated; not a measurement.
{"fragment": "cyclo[C(O)CCHCHCHCCH2CH2]", "formula": "C8H7O", "face": "Rh(211)", "about": "Part of a network of reactions for the thermal atomic layer deposition of Rh on itself. The slab was cut from the crystal at rev-vdW-DF2's lattice (a = 3.811 Å), and is 8.4 Å thick, with its lowest 50% of atoms held. It has (111) terraces three atoms wide, between (100) steps. In rev-vdW-DF2's tests of this slab with Cl, CO and an adatom, a finer k-mesh than the energies' moved an energy of adsorption by up to 0.02 eV (1.3%), a wider cell (where the site was the same) by 0.006 eV (0.4%), and more held layers by 0.03 eV (1.7%), where the percentages are of those energies' mean size. The clean slab has no moment in rev-vdW-DF2, but r²SCAN+rVV10 has a magnetic state that is 2 meV an atom lower, which isn't used.", "method": "Plane-wave PAW DFT. rev-vdW-DF2 made the structures and vibrations, from starts that learned potentials proposed, and r²SCAN+rVV10, optB88-vdW and RPBE are single points on those structures. optB88-vdW is close kin to rev-vdW-DF2, so their agreement shows little, and RPBE has no dispersion, so it binds large fragments too weakly. A star marks what is adsorbed. Each fragment is alone in its cell on a clean face, where a film that grows is crowded and rough. Energies are electronic, with no zero-point energy unless they say so. The slab is Rh72, with its lowest 36 atoms held, in a cell of 1.07 nm² by 25 Å, with a dipole correction. Its k-mesh is 2×2 shifted for structures and 3×3 for energies, which are extrapolated from a Gaussian smearing of 0.2 eV. Each energy had a search for lower electronic states. rev-vdW-DF2's also tested for a magnet, and the other methods have spin only where it found one. Free molecules and solids were relaxed in rev-vdW-DF2 too, in cells and meshes of their own, and each method has one cutoff for them and the slab. Atoms count as bonded within 1.22 times the sum of their covalent radii plus 0.1 Å, and hollows of different stacking aren't told apart. Wavenumbers are with the slab held still, so by the reduced mass the stretch of a bond to one of its atoms is too low, by up to about half where that atom is much the lighter.", "search": "The learned potential PET-MAD relaxed 112 starts, which were made by docking it at random sites. It then tried 96 changes to the lowest. Another learned potential relaxed 144 more starts. DFT relaxed 5 of the proposed structures.", "known_errors": ["Against 9 binding energies of H, O and small molecules on Ru, Rh and Ir, derived from measurements, the mean absolute error was 0.33 eV (29% of the mean size) in rev-vdW-DF2, 0.49 (43%) in r²SCAN+rVV10, 0.33 (29%) in optB88-vdW and 0.29 (25%) in RPBE. In rev-vdW-DF2, all of them were too strong. RPBE's error is mostly that of NH₃ and two alkanes, which it binds too weakly or not at all. In rev-vdW-DF2, 7 differences between them of over 0.2 eV (0.61 on average) were 25% off, and 100% had the right sign. So rev-vdW-DF2 missed our pass mark (0.2 eV and 25%, with differences under 50% off and 85% right in sign). Trends between faces are barely tested. No measured case had a halogen, a precursor or a large ligand, or was on Mo or a compound.", "A random 75 early fragments were searched again, about three times as hard and from another seed. In rev-vdW-DF2 that found a state over 0.1 eV lower (3% of a mean formation energy) in 6 of them, by at most 0.8 eV. The larger ones among them had had about 50 to 65 starts on PET-MAD, where later ones have 112."], "first_starts_that_became_something_else_on_PET-MAD": {"[O][C]1[CH2][CH2][C]2[CH][CH][CH][C]12*": 9, "cyclo[C(O)CCHCHCCCH2CH2]* + H*": 7, "cyclo[C(O)CCCHCHCCH2CH2]* + H*": 4, "cyclo[C(O)CCHCCHCCH2CH2]* + H*": 2, "others": 6}, "formation_energy_eV": {"reaction": "H2O(g) + 8 CH4(g) → cyclo[C(O)CCHCHCHCCH2CH2]* + 13.5 H2(g)", "rev-vdW-DF2": 7.13, "r²SCAN+rVV10": 7.91, "optB88-vdW": 7.23, "RPBE": 10.6, "range": "3.47 eV, 42% of their mean size (0.78 eV without RPBE)", "signs": "agree"}, "in_rev-vdW-DF2": {"bonded": "O to 2 Rh; C to 2 Rh (×2); C to 1 Rh (×3)", "bonds_to_the_slab_Å": {"O1–Rh(s)": [2.19, 2.25], "C3–Rh(s)": [2.06, 2.07], "C4–Rh(s)": [2.1], "C6–Rh(s)": [2.29], "C8–Rh(s)": [2.16], "C10–Rh(s)": [2.03, 2.06]}, "own_bonds_Å": {"O1–C2": 1.29, "C2–C3": 1.46, "C3–C4": 1.5, "C4–C6": 1.47, "C6–C8": 1.43, "C8–C10": 1.47, "C10–C11": 1.51, "C2–C14": 1.51, "C11–C14": 1.55}, "bader_charge_e": -0.68, "bader_charges_e": {"O1": -1.08, "C2": 0.73, "C3": -0.19, "C4": -0.07, "C6": -0.08, "C8": -0.1, "C10": -0.19, "C11": 0.05, "C14": 0.03}, "work_function_eV": {"clean": 5.15, "with_it": 4.18}, "d_band_centre_of_the_bonded_atoms_when_clean_eV": -1.71, "largest_move_of_a_slab_atom_Å": 0.2, "wavenumbers_cm-1": "118 137 163 186 213 246 308 324 328 385 423 454 485 524 568 631 668 744 753 778 813 836 885 899 910 940 993 1021 1078 1119 1139 1163 1221 1248 1260 1284 1320 1344 1356 1390 1396 2828 2902 2914 2966 2982 2995 3048", "poses_and_their_eV_above_it_on_the_structures_mesh": [["O to 2 Rh; C to 2 Rh (×2); C to 1 Rh (×3)", 0.0], ["O to 1 Rh; C to 2 Rh (×2); C to 1 Rh (×3)", 0.36], ["O to 1 Rh; C to 2 Rh (×3); C to 1 Rh (×2); H to 1 Rh", 0.43]], "structure_Å": "O1 0.00 0.00 1.47; C2 0.86 0.96 1.52; C3 2.01 1.00 0.63; C4 3.40 0.94 1.21; H5 3.68 -0.02 1.67; C6 4.00 2.12 1.82; H7 4.86 1.94 2.48; C8 3.38 3.41 1.88; H9 3.75 4.11 2.65; C10 2.06 3.66 1.29; C11 0.83 3.45 2.14; H12 -0.09 3.72 1.57; H13 0.87 4.12 3.02; C14 0.70 1.99 2.61; H15 -0.26 1.82 3.11; H16 1.50 1.79 3.35; Rh(s) 0.37 -1.62 0.05; Rh(s) -1.72 0.16 0.03; Rh(s) 1.82 0.16 -1.23; Rh(s) 2.06 2.71 -0.54; Rh(s) 4.30 0.99 -0.69; Rh(s) 4.61 3.52 0.10; Rh(s) 2.40 5.25 0.06"}, "run_times": ["a search for a fragment's poses with the learned potential PET-MAD (88 atoms): 864 s on 16 vCPUs (AMD EPYC).", "relaxations with a learned potential, and not DFT (88 atoms): 25 s on one shared H100.", "rev-vdW-DF2 relaxation of a slab, 6 runs (72 to 88 atoms): 34 to 175 s each on 16 vCPUs (AMD EPYC, Intel Xeon).", "rev-vdW-DF2 single point on a slab, with a search for lower electronic states, 3 runs (72 to 88 atoms): 25 to 418 s each on 16 vCPUs (AMD EPYC).", "r²SCAN+rVV10 single point on a slab, with a search for lower electronic states, 2 runs (72 to 88 atoms): 122 to 177 s each on 16 vCPUs (AMD EPYC).", "optB88-vdW single point on a slab, with a search for lower electronic states, 2 runs (72 to 88 atoms): 38 to 270 s each on 16 vCPUs (AMD EPYC, Intel Xeon).", "RPBE single point on a slab, with a search for lower electronic states, 2 runs (72 to 88 atoms): 29 to 42 s each on 16 vCPUs (AMD EPYC).", "rev-vdW-DF2 force constants of an adsorbate by finite differences in the DFT code, 3 runs (88 atoms): 792 to 1,854 s each on 16 vCPUs (Intel Xeon)."]}